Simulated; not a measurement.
{"formula": "AgIrBr2F4", "space_group": "P-1", "property": "magnetic ground state among collinear orders", "method": {"name": "r²SCAN", "program": "The DFT code, and the DFT code for spin–orbit coupling, in r²SCAN's locally collinear form", "known_error": "On oxides and halides that come out as metals without a U in our tests, it told rightly whether a magnet has a net moment or is an antiferromagnet in 25 of 44, and gave moments to 32 of 38 that have no magnetic order. Its competing phases and elements may have used any of our builds. Put on one zero, their energies agreed within 0.13 meV per atom in nine of ten, but about one magnetic run in fifty ended in another state."}, "notes": ["The moments are spins alone, and a site's is that within a sphere whose radius is about 0.4 of its atom's shortest bond. That holds only a third to three quarters of a 4d or 5d ion's spin.", "A label such as F1 counts that element's sites, in the structure's order.", "The values with spin–orbit coupling rest on a further run, with no atom moved and the spins started along c. All the others leave it out.", "The crystal's structure is within 0.1 Å of space group C2/m.", "Without a U, r²SCAN can turn an insulating oxide or halide with moments into a metal.", "The magnetic orders were compared without spin–orbit coupling, which is strong on Ir, and can change which is lowest.", "r²SCAN can give a metal moments that are too large, or that the real one lacks, and can choose the wrong order."], "caution": "Some of these results are doubtful; see the notes after them.", "structure": {"cell": {"a": 5.142, "b": 6.071, "c": 5.871, "alpha": 90.78, "beta": 112.78, "gamma": 117.63}, "sites": [["Ag", "1a", 0, 0, 0], ["Ir", "1g", 0, 0.5, 0.5], ["Br", "2i", 0.2687, 0.7454, 0.2529], ["F", "2i", -0.0091, 0.7874, 0.627], ["F", "2i", 0.4204, 0.6256, 0.7832]], "relaxed_in": "r²SCAN", "starting_structure": "a calculated one, made by putting other elements into a structure from the Materials Project or the Crystallography Open Database and relaxing it with the learned potential PET-OMat"}, "values": {"magnetic_order": "antiferromagnetic", "kind_of_order_is_decided_in_this_method": true, "net_moment_μB_per_formula_unit": 0.0, "site_moments_μB": {"Ag": [0.06, -0.06], "Ir": [0.64, -0.64], "Br": [0.07, -0.07], "F1": [0.09, -0.09], "F2": [0.08, -0.08]}, "with_spin_orbit": {"sizes_of_spin_moments_μB": {"Ir": 0.56}}, "without_it_on_the_same_k_points": {"sizes_of_spin_moments_μB": {"Ir": 0.65}}, "list_of_orders": [{"order": "the ground state's order (spins opposed in all of the Ir–Ir pairs at 5.16 Å and half at 5.87 Å)", "energy_meV_per_magnetic_atom": -11.6}, {"order": "spins opposed in none of the Ir–Ir pairs at 5.16 Å and half at 5.87 Å", "energy_meV_per_magnetic_atom": -3.9}, {"order": "spins opposed in all of the Ir–Ir pairs at 5.16 Å and all at 5.87 Å", "energy_meV_per_magnetic_atom": -2.8}, {"order": "spins opposed in all of the Ir–Ir pairs at 5.16 Å and none at 5.87 Å", "energy_meV_per_magnetic_atom": -1.5}, {"order": "parallel spins", "energy_meV_per_magnetic_atom": 0}]}, "ground_state": {"method": "r²SCAN", "program": "The DFT code, and the DFT code for spin–orbit coupling, in r²SCAN's locally collinear form", "energy_above_hull_meV_per_atom": 7}, "notes_on_the_results": {"notes": ["By their coarse meshes of k-points, the list's energies can be several meV off.", "Spins are opposed in all of the Ir–Ir pairs at 5.14 Å and in half at 5.87 Å. The spins form alternating (100) layers, 4.1 Å apart.", "This is the lowest state found from 15 collinear starts. The list's distances and energies, per Ir, are from rougher runs with fewer k-points, on the structure relaxed from parallel spins. With the two compared states relaxed and with the full k-points, this state lies 11.5 meV per Ir below parallel spins. The list leaves out further states, from +0.4 up.", "The spins' common axis was held where it started, and another may be lower in energy.", "With spin–orbit coupling, Ir's spin density can point many ways within each atom, and r²SCAN has no unique form for that. The run with it takes the locally collinear form, which follows the spin's direction at each point. The gap and Ir's spin can depend strongly on that choice, and on the code. The projected form, which is the DFT code's default and takes only the spin along one axis, tends to give narrower gaps, and the multicollinear form wider ones. None is known to be the most accurate.", "The integral of the spin density's size, whatever its direction, is 1.50 μB per formula unit with the coupling and 1.64 without it."]}}